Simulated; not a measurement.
{"formula": "La3CuGeSe7", "space_group": "P6_3", "property": "point defect", "of": {"defect": "La on Ge's site"}, "method": {"name": "r²SCAN+rVV10 supercell at one k-point, searched from several starting structures in PBEsol, corrected for its size, and set against HSE06's band edges", "program": "VASP 6.6.1, with our DFT code for the band edges and the permittivity, and pydefect 0.10.1 for the correction"}, "notes": ["Charges from +1 to −1 were calculated, in a supercell of 48 atoms whose images lie 10.7 Å apart. There, at one mean-value k-point, away from Γ, VASP relaxed ten defect structures with PBEsol, and then, with r²SCAN+rVV10, the best at each charge that the defect held. A relaxation stops, often at its first step in the second functional, once it is predicted to gain under 4 meV more in the first or 8 meV in the second, and that gain is counted. One that runs out of steps may have up to 50 meV left. The size correction (after Kumagai and Oba) uses a static permittivity of 15.0 to 16.9 by axis.", "Where La has a partly filled d or f shell, its levels are less sure, since r²SCAN misplaces such a shell. Much of the conduction-band bottom lies on La, whose 4f levels r²SCAN+rVV10 misplaces, so the defect's levels are less sure than usual.", "This La has no valence electron left to give once the defect's charge is −1, so at +1 the further holes are on the host's atoms. Only the nearest neighbours are listed, so longer bonds may be left out.", "The remaining notes are on the crystal's structure and ground state.", "r²SCAN+rVV10 puts Cu's and Ag's filled d levels too high, so such a compound's gap is typically 0.6 to 1.1 eV too narrow, and can close."], "caution": "Some of these results are doubtful; see the notes after them.", "values": {"host_band_gap_eV": 2.15, "stable_charges": [1, -1], "transition_levels": [{"charges": "+1/-1", "above_valence_band_eV": 0.42, "below_conduction_band_eV": 1.72}], "formation_energy_with_fermi_level_at_valence_band_top_eV": {"+1": 2.29, "-1": 3.14}, "formation_energy_with_fermi_level_in_mid_gap_eV": 2.07, "growth_for_these_energies": {"favours_the_defect": "most", "chemical_potentials_from_elements_at_0_K_eV": {"La": -5.12, "Ge": -0.73}, "in_equilibrium_with": ["solid La₂Se₃ (structure by analogy)", "solid La₁₀Se₁₉ from the Materials Project", "solid LaCuSe₂ from the Materials Project"]}, "opposite_growth": {"chemical_potentials_from_elements_at_0_K_eV": {"La": -5.5, "Ge": -0.07}, "in_equilibrium_with": ["solid GeSe from Alexandria", "solid GeSe₂ from the Materials Project", "solid Cu₅Ge₂Se₇ (structure by analogy)"], "adds_to_formation_energy_eV": 1.06}}, "structure": {"cell": {"a": 10.718, "c": 6.154}, "sites": [["La", "6c", 0.1306, 0.3562, 0], ["Cu", "2a", 0, 0, 0.0274], ["Ge", "2b", "1/3", "2/3", 0.4147], ["Se", "2b", "1/3", "2/3", 0.7924], ["Se", "6c", 0.0926, 0.2524, 0.5165], ["Se", "6c", 0.1006, 0.5797, 0.2644]], "relaxed_in": "r²SCAN+rVV10", "starting_structure": "a measured one from the Crystallography Open Database"}, "ground_state": {"method": "r²SCAN+rVV10", "program": "our DFT code", "energy_above_hull_meV_per_atom": 0, "magnetic_order": "none"}, "notes_on_the_results": {"notes": ["Aligned by the mean electrostatic potential, HSE06's valence-band top lies 0.34 eV below r²SCAN+rVV10's, and its conduction-band bottom 0.27 eV above r²SCAN+rVV10's, whose gap is 1.54 eV with the supercell's settings. Unless it is said below, a deep level stays put while those edges move, so its depth changes by that edge's shift.", "The level (+1/−1) takes more than one electron at once (negative U), and there the charge 0 lies 0.10 eV higher with its hole self-trapped (and its self-interaction taken out).", "At a charge of −1, it has 4 Se at 2.70 to 2.81 Å, where Ge had 4 Se at 2.32 to 2.37 Å. At a charge of +1, it has 4 Se at 2.68 to 2.95 Å, where Ge had 4 Se at 2.32 to 2.37 Å, and lies 0.7 Å off the site, and one Se atom has moved 1.1 Å away from the defect's site, and two Se have formed a bond of 2.39 Å.", "The following capture's numbers are only for information, and aren't settled, since one of its two states is never stable. At a charge of 0 the defect can capture an electron from the conduction-band bottom, which frees 1.83 eV. The atoms then move, by 8.0 amu^½ Å in mass-weighted distance, and give 0.51 eV to phonons, so the emission peaks at 1.32 eV. Of that relaxation, 0.10 eV is the correction for the cell's size, mostly for the ions' polarisation beyond it. The motion and its forces are only those within the cell. By the forces that set off that motion, the phonons' mean energy is 20 meV, and so the Huang–Rhys factor is 26. That makes the band 0.24 eV wide at half its height in the cold, and 0.39 eV at 300 K. The two states' parabolas cross 0.85 eV up, which is the classical barrier to capture without light. Any error in HSE06's gap passes into these energies. This capture is at the level (0/−1), 0.32 eV above the valence-band top and 1.83 eV below the conduction-band bottom. That isn't among the levels above, since the state at a charge of 0 misses being stable by 0.10 eV where it comes nearest. In that state the hole traps itself. It is shared by two Se, which close from 3.46 to 2.95 Å and hold 34% and 24% of its orbital.", "With the Fermi level at the valence-band top, the formation energy is 2.82 eV at a charge of 0. By these runs that charge is never stable.", "The supercell's shape and volume were held, and the strain around this La reaches its images, so the formation energies may be too high or too low."], "on_the_method": {"known_error": "This sort of defect wasn't checked systematically, but donors' levels deeper than 0.1 eV were 0.4 eV from measured ones on average, and anion vacancies' 0.6 eV; formation energies were 0.5 eV off for Schottky and Frenkel pairs, nearly all in halides, and a like calculation of neutral oxygen vacancies was 0.8 eV off."}}, "run_times": {"this_property": ["Our DFT code, r²SCAN single point (24 atoms, 36 k-points): 44 s on 4 vCPUs (AMD EPYC).", "Our DFT code, r²SCAN single point (24 atoms, 96 k-points): 24 s on 16 vCPUs (AMD EPYC).", "Our DFT code, r²SCAN single point with band energies, 2 runs (24 atoms, 36 k-points): 26 s (bands at 18 k-points) and 40 s (bands at 38 k-points) on 16 vCPUs (AMD EPYC).", "Our DFT code, HSE06 single point with band energies (24 atoms, 36 k-points, bands at 4 k-points): 9.7 min on 32 vCPUs (AMD EPYC).", "Our DFT code, r²SCAN single point with band energies (24 atoms, 45 k-points, bands at 4 k-points): 46 s on 4 vCPUs (AMD EPYC).", "Our DFT code, r²SCAN DFPT Γ-point phonons, permittivity and Born charges with their ground state (24 atoms, 45 k-points, further k-points of its own for the field's response): 3.2 min on 16 vCPUs (AMD EPYC).", "pydefect, finite-size charge corrections, 14 runs: 2 to 3 s each on 4 vCPUs, summing to 31 s.", "Its runs, timed or not, include those on the perfect crystal, and any on an element, but not those behind its hull of competing phases."]}}